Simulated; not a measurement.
{"material": "amorphous SiO₂/largely crystalline HfO₂ with an oxide layer of 75% Be and 25% Ti", "family": "dipole layers between amorphous silica and largely crystalline hafnia", "design": {"dopant": "Ti", "codopant": "Be", "share": 75}, "added_cations_1e14_per_cm2": {"Be": 5.44, "Ti": 1.81}, "method": "Learned potentials made this structure. NEP89 quenched the two films, and PET-MAD relaxed them, and then, with every mass set to 25 u, melted the middle of the stack at 5000 K, held it at 3200 K for 4.5 ps, cooled it to 1400 K in 9 ps and then to 100 K, and relaxed it. r²SCAN at 500 eV (PAW, Γ point, dipole correction) then relaxed it for up to 12 steps, towards 0.12 eV/Å. Atoms tagged 0 stayed where the potentials put them, and those tagged 2 moved as one body. The undoped stacks' and crystalline oxides' values were calculated beforehand in the DFT code, with the same PAW files. A threshold shift is the vacuum step of a blank, which is the same stack with a layer of HfO₂, less this stack's.", "check_against_measurements": "This method missed its check: for six elements, differences between mean shifts were 0.32 V off, where 0.25 was allowed and predicting no change gives 0.44. That supports a large change's direction, and not its size. The other quantities are unchecked. No measured shift was compared for Be. Measured with Ti alone, in other stacks: about +0.25 V for 1 nm of its oxide (Maeng et al., Applied Physics Letters 96, 082905, 2010).", "limits": "There is no silicon channel, gate metal or fixed charge, and the layer was put at the interface by hand. The potentials have no explicit long-range electrostatics. PET-MAD's energies favour large dipoles more than r²SCAN's do, so it probably exaggerates differences between layers. The slab's free faces can set its gap. The melt's height is fixed by an assumed volume for each oxide, which the added thickness mostly repeats.", "note": "This is one small glass. Its step scatters from glass to glass by 0.6 to 1.2 V, depending on the layer, so only the mean of many is a prediction. A state's shares are as the DFT code divides it among the atoms, and another division would give other shares.", "zero_of_the_shifts": "The blank only adds HfO₂ to HfO₂, which should shift nothing, yet its vacuum step lies 0.26 ± 0.05 V from that of the stack with no layer, for an unknown cause. So the zero of these shifts is unsure by about that much, and those from the blank were mostly more negative than the measured ones.", "threshold_shift_of_all_cells_V": {"mean": 0.125, "standard_error": 0.074, "cells": 128, "mean_from_the_stack_with_no_layer": 0.389}, "r2SCAN": {"vacuum_step_hafnia_less_silica_eV": -2.588, "slab_gap_eV": 2.875, "highest_filled_state_shares": {"O": 0.94, "Si": 0.03, "Hf": 0.0, "Be": 0.03, "Ti": 0.0}, "lowest_empty_state_shares": {"O": 0.21, "Si": 0.01, "Hf": 0.01, "Be": 0.02, "Ti": 0.76}, "threshold_shift_V": 1.087, "largest_force_left_eV_per_angstrom": 0.056, "dopants": {"Be": {"effective_coordination_number": 3.16, "oxygen_bond_angstrom": 1.578, "share_of_its_oxygens_on_Si": 0.58, "share_of_its_oxygens_on_Hf": 0.53}, "Ti": {"effective_coordination_number": 4.47, "oxygen_bond_angstrom": 1.888, "share_of_its_oxygens_on_Si": 0.5, "share_of_its_oxygens_on_Hf": 0.3}}, "Si_O_Si_bridges": 40, "oxygens_on_one_Si": 16, "O_O_bonds": 0}, "structure_from_the_learned_potentials": {"cell_angstrom": [10.5, 10.5, 28.0], "elements": "O Si O O O O Si O O O Si O O O Si O O Si O Si O Si O O O Si O Si Si O Si Si O O O O Si O O O O O Si O O O O O Si Si Si Si O O O O O O O O Si O O Si Si Si O O Si O Si O O Hf O Hf Hf Hf Hf O Hf O Hf Hf O O Hf O Hf O Hf O Hf O O Hf O O O Hf O Hf O O O O O O O O O O Hf O O O O O O O O O O O Hf Hf Hf O Hf O O Hf O O O O Hf O Hf O Hf O O O O O Be Be Ti Ti Be O Be O O Be O O O O Be O", "tags": "010100001001101001000101011101000010001111011110110101011011111010010011112211221221121212112222111112212221122121222111122212211112121112222121111111111111111111", "positions_angstrom": [[2.121, 7.28, 5.242], [6.492, 8.492, 9.962], [10.264, 1.556, 7.978], [4.658, 3.236, 15.18], [2.691, 8.242, 7.732], [8.355, 8.876, 6.797], [4.831, 10.38, 6.126], [0.05, 10.174, 6.017], [5.95, 2.767, 12.8], [6.27, 8.581, 8.365], [0.687, 0.964, 6.754], [1.512, 8.595, 12.114], [9.371, 4.803, 11.326], [10.127, 7.461, 5.614], [2.841, 0.968, 13.076], [0.096, 8.623, 8.029], [5.405, 4.219, 6.392], [6.054, 5.563, 10.029], [1.073, 3.748, 7.582], [0.381, 2.865, 8.737], [3.674, 9.359, 5.548], [8.534, 3.752, 10.421], [3.021, 3.514, 5.719], [7.737, 9.197, 10.76], [0.8, 4.905, 5.259], [6.087, 3.287, 15.883], [7.496, 3.59, 15.211], [5.183, 5.779, 12.811], [0.868, 6.426, 5.826], [4.961, 5.605, 11.215], [1.425, 3.586, 6.007], [3.498, 0.993, 8.349], [4.831, 1.484, 5.652], [4.603, 10.494, 7.719], [6.124, 0.93, 11.027], [6.742, 6.724, 6.635], [9.913, 8.779, 6.567], [4.023, 2.496, 7.951], [3.611, 0.731, 9.936], [0.976, 6.068, 12.242], [7.728, 0.868, 13.315], [7.083, 4.345, 10.05], [6.857, 8.356, 6.879], [9.496, 10.043, 17.221], [9.842, 7.674, 10.923], [9.431, 3.578, 9.104], [6.861, 6.945, 10.236], [1.055, 6.288, 7.445], [0.885, 7.36, 11.277], [7.996, 6.156, 13.804], [1.317, 7.613, 8.335], [8.762, 8.486, 11.789], [0.813, 2.128, 5.604], [9.609, 9.601, 12.647], [2.126, 0.716, 7.496], [4.038, 0.136, 12.412], [1.134, 2.619, 10.134], [6.137, 9.443, 5.883], [8.248, 2.428, 11.315], [1.61, 7.216, 9.857], [4.743, 0.113, 10.954], [9.403, 5.313, 13.8], [2.095, 6.968, 17.709], [5.452, 5.758, 7.006], [7.001, 1.755, 12.166], [3.242, 7.932, 6.214], [4.287, 6.706, 6.399], [5.116, 9.077, 10.58], [4.372, 2.923, 6.408], [5.309, 5.519, 8.612], [10.4, 4.873, 12.555], [8.133, 7.54, 12.945], [1.419, 0.942, 12.302], [7.766, 5.98, 17.322], [2.512, 3.399, 20.736], [4.262, 4.813, 21.222], [4.073, 5.934, 17.587], [9.454, 3.16, 18.594], [4.261, 10.06, 21.236], [6.016, 5.925, 20.942], [5.936, 8.582, 18.571], [9.51, 3.395, 20.74], [0.761, 4.81, 21.222], [2.617, 8.834, 18.584], [4.293, 9.86, 19.096], [2.511, 0.673, 20.94], [9.421, 8.624, 18.635], [4.26, 8.686, 22.708], [0.56, 0.849, 16.412], [7.758, 3.438, 22.695], [2.581, 3.848, 14.84], [5.921, 4.466, 17.103], [9.512, 2.144, 22.324], [2.511, 8.647, 20.752], [4.258, 3.441, 22.693], [0.763, 10.059, 21.236], [9.18, 2.021, 16.677], [7.664, 7.388, 18.729], [2.661, 4.344, 17.064], [0.74, 5.606, 17.149], [3.251, 2.482, 13.36], [7.764, 4.811, 21.226], [0.761, 6.245, 22.753], [7.74, 9.872, 19.133], [4.262, 1.002, 22.752], [6.009, 3.401, 20.738], [6.009, 8.648, 20.752], [0.689, 4.549, 18.967], [7.837, 4.594, 18.982], [0.762, 1.001, 22.754], [0.764, 3.439, 22.693], [6.498, 9.586, 16.928], [2.512, 7.392, 22.331], [4.172, 2.076, 18.614], [7.767, 6.245, 22.756], [9.511, 0.668, 20.945], [6.014, 0.673, 20.942], [10.212, 0.204, 14.666], [6.266, 1.981, 16.857], [4.275, 4.575, 19.127], [0.749, 9.398, 19.173], [9.513, 5.923, 20.938], [9.51, 8.644, 20.751], [4.262, 6.246, 22.751], [5.893, 3.062, 18.702], [7.76, 10.058, 21.238], [6.012, 2.149, 22.323], [4.21, 7.42, 18.875], [2.503, 3.055, 18.666], [7.754, 2.014, 18.905], [9.401, 4.461, 16.878], [2.512, 2.149, 22.322], [5.814, 6.998, 17.048], [2.51, 5.925, 20.937], [4.2, 9.049, 15.584], [1.464, 2.459, 15.631], [7.717, 0.559, 17.406], [7.762, 1.0, 22.757], [9.513, 7.391, 22.331], [0.762, 8.686, 22.708], [6.014, 7.394, 22.333], [3.725, 6.509, 15.597], [7.757, 8.685, 22.709], [2.046, 9.982, 16.909], [0.775, 1.992, 18.318], [0.77, 3.532, 12.802], [4.696, 3.224, 13.44], [9.025, 0.214, 13.597], [5.185, 7.698, 15.26], [0.936, 9.588, 13.511], [2.252, 6.889, 15.021], [5.067, 7.281, 13.474], [1.051, 2.394, 11.655], [7.644, 6.561, 15.347], [1.402, 5.557, 15.187], [8.797, 3.334, 15.91], [2.387, 0.111, 14.398], [6.731, 5.371, 13.163], [1.667, 8.314, 14.784], [4.064, 4.782, 13.424], [2.693, 9.477, 15.494], [9.766, 6.954, 17.478]]}, "structure_after_r2SCAN": {"cell_angstrom": [10.5, 10.5, 28.0], "elements": "O Si O O O O Si O O O Si O O O Si O O Si O Si O Si O O O Si O Si Si O Si Si O O O O Si O O O O O Si O O O O O Si Si Si Si O O O O O O O O Si O O Si Si Si O O Si O Si O O Hf O Hf Hf Hf Hf O Hf O Hf Hf O O Hf O Hf O Hf O Hf O O Hf O O O Hf O Hf O O O O O O O O O O Hf O O O O O O O O O O O Hf Hf Hf O Hf O O Hf O O O O Hf O Hf O Hf O O O O O Be Be Ti Ti Be O Be O O Be O O O O Be O", "tags": "010100001001101001000101011101000010001111011110110101011011111010010011112211221221121212112222111112212221122121222111122212211112121112222121111111111111111111", "positions_angstrom": [[2.121, 7.28, 5.242], [6.423, 8.521, 9.954], [10.264, 1.556, 7.978], [4.378, 3.292, 15.078], [2.691, 8.242, 7.732], [8.355, 8.876, 6.797], [4.831, 10.38, 6.126], [0.05, 10.174, 6.017], [5.801, 2.853, 12.768], [6.27, 8.581, 8.365], [0.687, 0.964, 6.754], [1.398, 8.729, 12.038], [9.397, 4.791, 11.296], [10.127, 7.461, 5.614], [2.742, 1.017, 13.002], [0.096, 8.623, 8.029], [5.405, 4.219, 6.392], [6.011, 5.594, 10.037], [1.073, 3.748, 7.582], [0.381, 2.865, 8.737], [3.674, 9.359, 5.548], [8.506, 3.757, 10.417], [3.021, 3.514, 5.719], [7.658, 9.273, 10.707], [0.8, 4.905, 5.259], [5.8, 3.388, 15.78], [7.218, 3.719, 15.143], [5.018, 5.869, 12.736], [0.868, 6.426, 5.826], [4.84, 5.632, 11.148], [1.425, 3.586, 6.007], [3.498, 0.993, 8.349], [4.831, 1.484, 5.652], [4.603, 10.494, 7.719], [6.033, 0.981, 11.026], [6.742, 6.724, 6.635], [9.913, 8.779, 6.567], [4.023, 2.496, 7.951], [3.547, 0.748, 9.935], [0.863, 6.204, 12.285], [7.555, 0.939, 13.336], [7.074, 4.408, 10.084], [6.857, 8.356, 6.879], [9.213, 10.156, 17.1], [9.753, 7.728, 10.886], [9.395, 3.537, 9.106], [6.785, 6.987, 10.295], [1.055, 6.288, 7.445], [0.799, 7.45, 11.251], [7.827, 6.261, 13.741], [1.317, 7.613, 8.335], [8.669, 8.558, 11.73], [0.813, 2.128, 5.604], [9.478, 9.701, 12.584], [2.126, 0.716, 7.496], [3.938, 0.155, 12.391], [1.117, 2.713, 10.158], [6.137, 9.443, 5.883], [8.158, 2.476, 11.354], [1.566, 7.219, 9.87], [4.675, 0.133, 10.946], [9.219, 5.387, 13.757], [1.808, 7.111, 17.575], [5.452, 5.758, 7.006], [6.868, 1.835, 12.168], [3.242, 7.932, 6.214], [4.287, 6.706, 6.399], [5.045, 9.102, 10.57], [4.372, 2.923, 6.408], [5.309, 5.519, 8.612], [10.308, 4.992, 12.585], [8.031, 7.633, 12.894], [1.293, 1.012, 12.253], [7.507, 6.108, 17.231], [2.212, 3.53, 20.616], [3.962, 4.944, 21.102], [3.789, 6.052, 17.46], [9.172, 3.278, 18.488], [3.962, 10.191, 21.116], [5.716, 6.056, 20.822], [5.647, 8.713, 18.437], [9.211, 3.526, 20.62], [0.462, 4.941, 21.102], [2.327, 8.957, 18.462], [4.004, 9.99, 18.98], [2.212, 0.804, 20.82], [9.132, 8.751, 18.513], [3.961, 8.817, 22.588], [0.302, 0.979, 16.34], [7.458, 3.568, 22.575], [2.293, 3.932, 14.637], [5.603, 4.568, 16.991], [9.213, 2.275, 22.204], [2.211, 8.778, 20.632], [3.958, 3.572, 22.573], [0.463, 10.189, 21.116], [8.915, 2.144, 16.563], [7.372, 7.526, 18.626], [2.362, 4.498, 16.961], [0.473, 5.731, 17.022], [3.096, 2.56, 13.177], [7.464, 4.942, 21.106], [0.462, 6.376, 22.633], [7.446, 10.008, 19.016], [3.963, 1.133, 22.633], [5.709, 3.531, 20.618], [5.71, 8.779, 20.633], [0.406, 4.689, 18.864], [7.539, 4.723, 18.872], [0.463, 1.131, 22.634], [0.465, 3.57, 22.573], [6.246, 9.7, 16.802], [2.212, 7.522, 22.212], [3.876, 2.216, 18.514], [7.468, 6.375, 22.636], [9.212, 0.798, 20.825], [5.714, 0.804, 20.822], [10.055, 0.349, 14.577], [5.983, 2.092, 16.764], [3.977, 4.712, 19.018], [0.455, 9.528, 19.06], [9.213, 6.054, 20.818], [9.21, 8.775, 20.631], [3.962, 6.377, 22.632], [5.601, 3.18, 18.59], [7.461, 10.189, 21.118], [5.712, 2.279, 22.203], [3.926, 7.551, 18.74], [2.214, 3.205, 18.538], [7.476, 2.14, 18.801], [9.143, 4.579, 16.777], [2.213, 2.28, 22.202], [5.552, 7.098, 16.938], [2.211, 6.056, 20.817], [3.934, 9.133, 15.596], [1.276, 2.552, 15.574], [7.445, 0.681, 17.282], [7.462, 1.13, 22.638], [9.214, 7.522, 22.212], [0.462, 8.817, 22.588], [5.714, 7.525, 22.213], [3.466, 6.616, 15.473], [7.458, 8.816, 22.589], [1.77, 10.109, 16.82], [0.478, 2.13, 18.245], [0.754, 3.689, 12.908], [4.514, 3.312, 13.363], [8.87, 0.297, 13.541], [4.928, 7.807, 15.177], [0.784, 9.732, 13.408], [1.995, 7.006, 14.909], [4.88, 7.375, 13.388], [1.034, 2.502, 11.661], [7.454, 6.672, 15.27], [1.146, 5.676, 15.069], [8.529, 3.462, 15.81], [2.257, 0.211, 14.332], [6.572, 5.483, 13.086], [1.438, 8.442, 14.703], [3.898, 4.88, 13.352], [2.446, 9.584, 15.433], [9.488, 7.071, 17.403]]}, "run_times": ["melt and quench of 2 cells with the learned potential PET-MAD, 64 runs (162 atoms): 3,351 to 7,059 s each on 4 vCPUs (AMD EPYC).", "r²SCAN relaxation, 128 runs (162 atoms): 124 to 1,234 s each on 16 vCPUs (AMD EPYC, Intel Xeon).", "HSE06 single point, 4 runs (162 atoms): 381 to 1,154 s each on 16 vCPUs (AMD EPYC, Intel Xeon)."]}